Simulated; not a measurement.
{"material": "amorphous Ga₇₁Si₂₉ oxide", "family": "amorphous oxide semiconductors", "design": {"base": "Ga", "second": "Si", "second_percent": 29, "third": null, "third_percent": 0, "fourth": null, "fourth_percent": 0}, "nominal_atomic_percent": {"Ga": 26.84, "O": 62.19, "Si": 10.96}, "method": "One cell of this glass, which learned potentials quenched from the melt and DFT then relaxed. One cell's values scatter about the glass's. Springs kept the hot anions from pairing. So fast a quench leaves more disorder than a real glass has, and the composition may really crystallise or unmix. VASP then calculated the cells in r²SCAN+rVV10 at one k-point, without spin. A cell counts as relaxed if no force is over 0.15 eV/Å. A learned potential proposes how the ions follow a strain or a field, and directions in which it slides are pinned. That can leave one cell's modulus a fifth too high. The moduli are Voigt's averages, an upper bound. Neighbours are counted within 1.32 times the cation's usual distance to its three nearest anions, and their means are over the cations. The mean bond length averages each kind of bond's median. The formation energy is from the elements' crystals and molecules, whose runs had their own cutoff and k-meshes, with no correction. The electrons' responses are plain r²SCAN's. The spectrum is of independent electrons on a finer mesh, with the empty bands raised by HSE06's shift. Tauc's line is fitted where α is 30,000 to 200,000 per cm, and no gap is given where it ends well below the cells' lowest transitions. The index is at 633 nm, from ε∞ in a finite field, with that spectrum's dispersion.", "check_against_measurements": {"summary": "Against measurements on dense films and bulk glasses of oxides and oxynitrides, this method's mean error, and its root-mean-square error in a change, were: density 1% low and 5% (45 cases); Young's modulus 18% low and 21% (29 cases); index 1% high and 3% (34 cases); dielectric constant κ 3% low and 37% (76 cases); Tauc gap 13% low and 23% (31 cases, and 1 with no value). Over amorphous materials of all sorts, they were 1% high and 2% for 50 bond lengths, and 1% high and 13% for 53 coordination numbers. No formation energy or thermal conductivity was compared.", "properties": {"density": {"bar": "met", "least_change_taken_as_resolved": "12%"}, "Young's modulus": {"bar": "missed, with an error in a change of 21% (23% among films), against a bar of 11% and 64% for predicting no change", "least_change_taken_as_resolved": "26%"}, "refractive index": {"bar": "missed, with an error in a change of 4.1% among films, against a bar of 3.5% and 19% for predicting no change", "least_change_taken_as_resolved": "7%"}, "dielectric constant κ": {"bar": "missed, with an error in a change of 37% (45% among films), against a bar of 15% and 90% for predicting no change", "least_change_taken_as_resolved": "57%"}, "mean bond length": {"bar": "missed, with an error in a change of 2.7% among films, against a bar of 2% and 22% for predicting no change", "least_change_taken_as_resolved": "4%"}, "mean coordination number": {"bar": "missed, with an error in a change of 13% (15% among films), against a bar of 10% and 69% for predicting no change", "least_change_taken_as_resolved": "17%"}}}, "atoms_in_the_cell": {"Ga": 28, "O": 64, "Si": 11}, "density_g_per_cm3": 4.163, "youngs_modulus_gpa": 77.206, "mean_coordination": 4.256, "mean_bond_length_angstrom": 1.815, "formation_energy_ev_per_atom": -2.244, "static_dielectric_constant": 8.064, "refractive_index": 1.742, "tauc_gap_ev": 3.699, "bulk_modulus_gpa": 61.088, "shear_modulus_gpa": 29.94, "electronic_dielectric_constant": 2.966, "hse06_gap_between_levels_at_gamma_ev": 3.519, "failures": [], "structure_from_the_learned_potential": {"cubic_cell_side_angstrom": 10.992, "positions_angstrom": {"Ga": [[2.352, 5.419, 4.98], [8.934, 2.758, 2.967], [1.911, 1.254, 4.806], [5.435, 6.079, 4.168], [10.5, 10.354, 4.76], [6.64, 1.452, 4.726], [8.453, 10.453, 7.058], [1.731, 3.889, 2.267], [2.478, 8.995, 5.171], [10.988, 0.245, 1.28], [9.264, 9.066, 2.725], [7.326, 8.624, 9.52], [6.216, 2.959, 7.707], [3.148, 9.047, 8.428], [10.076, 6.565, 9.075], [9.777, 2.128, 5.853], [7.053, 5.014, 1.665], [7.134, 9.077, 4.67], [0.171, 8.653, 6.814], [2.823, 6.902, 2.722], [5.218, 6.457, 7.489], [5.222, 9.605, 6.77], [5.806, 7.883, 2.001], [4.02, 3.17, 3.661], [9.388, 3.592, 8.769], [4.487, 10.458, 3.659], [7.472, 4.537, 5.348], [7.674, 0.949, 9.771]], "O": [[6.537, 2.979, 5.849], [6.247, 10.671, 4.407], [7.703, 9.825, 2.154], [4.61, 2.24, 7.848], [6.871, 6.696, 1.073], [8.378, 4.988, 6.927], [4.581, 6.433, 2.549], [10.066, 7.529, 7.59], [2.231, 5.917, 10.116], [1.177, 4.717, 6.133], [9.786, 7.732, 1.69], [7.026, 9.352, 6.547], [1.545, 0.909, 0.67], [2.23, 8.577, 9.838], [0.599, 8.87, 4.971], [4.873, 1.626, 3.949], [4.344, 9.26, 5.245], [6.185, 4.728, 8.298], [6.034, 9.135, 10.714], [2.091, 3.768, 8.491], [4.051, 4.68, 4.697], [6.985, 7.104, 8.378], [10.867, 4.952, 8.56], [8.061, 10.305, 8.849], [10.442, 9.876, 0.164], [4.029, 10.657, 7.762], [2.489, 1.117, 9.15], [2.053, 7.587, 1.276], [1.688, 5.434, 3.225], [8.295, 0.973, 5.933], [7.837, 2.399, 8.57], [2.173, 2.697, 3.678], [0.557, 4.112, 0.937], [10.527, 10.432, 2.852], [8.889, 7.919, 10.139], [8.848, 4.029, 1.576], [10.304, 2.027, 1.864], [2.607, 10.684, 4.108], [7.626, 1.471, 3.012], [6.57, 7.651, 3.759], [9.901, 2.779, 10.3], [10.598, 2.882, 7.351], [2.453, 1.501, 6.513], [2.793, 7.217, 4.599], [1.996, 8.873, 7.031], [9.066, 3.404, 4.664], [10.228, 10.284, 6.726], [8.255, 0.866, 0.508], [3.602, 3.887, 1.886], [4.73, 8.224, 7.913], [6.028, 3.647, 0.949], [6.829, 4.818, 3.588], [4.154, 4.321, 10.187], [8.962, 9.184, 4.535], [3.886, 2.019, 0.244], [6.075, 6.041, 5.906], [4.54, 9.17, 2.357], [3.631, 5.722, 7.897], [8.608, 5.277, 9.438], [0.035, 1.173, 4.887], [0.14, 7.26, 10.521], [5.796, 0.328, 1.361], [3.739, 10.523, 10.821], [5.894, 0.63, 9.776]], "Si": [[0.81, 4.089, 7.546], [3.386, 1.224, 7.787], [3.065, 4.912, 9.158], [2.839, 0.897, 10.724], [5.349, 10.622, 10.92], [4.486, 3.48, 0.533], [7.36, 0.359, 1.756], [10.178, 3.299, 0.776], [7.564, 5.583, 8.224], [1.809, 7.334, 10.725], [10.036, 8.335, 0.227]]}}, "structure_relaxed_by_dft": {"cubic_cell_side_angstrom": 10.943, "positions_angstrom": {"Ga": [[2.351, 5.377, 4.96], [8.905, 2.786, 2.963], [1.896, 1.257, 4.769], [5.419, 6.044, 4.109], [10.458, 10.303, 4.746], [6.631, 1.433, 4.733], [8.442, 10.386, 7.057], [1.732, 3.866, 2.222], [2.479, 8.937, 5.146], [10.898, 0.26, 1.273], [9.199, 8.987, 2.749], [7.27, 8.58, 9.498], [6.173, 2.941, 7.676], [3.114, 9.052, 8.42], [10.002, 6.537, 9.038], [9.731, 2.121, 5.838], [7.056, 5.005, 1.613], [7.088, 8.978, 4.702], [0.169, 8.583, 6.779], [2.816, 6.868, 2.695], [5.202, 6.451, 7.442], [5.198, 9.579, 6.768], [5.796, 7.882, 1.928], [4.031, 3.146, 3.612], [9.339, 3.57, 8.726], [4.487, 10.425, 3.65], [7.451, 4.538, 5.332], [7.665, 0.942, 9.751]], "O": [[6.489, 2.975, 5.822], [6.249, 10.599, 4.42], [7.645, 9.759, 2.15], [4.547, 2.267, 7.858], [6.865, 6.681, 0.996], [8.345, 4.913, 6.96], [4.575, 6.409, 2.472], [9.96, 7.477, 7.521], [2.262, 5.967, 10.002], [1.155, 4.662, 6.089], [9.736, 7.657, 1.708], [7.002, 9.282, 6.578], [1.531, 0.932, 0.702], [2.122, 8.627, 9.799], [0.596, 8.799, 4.927], [4.856, 1.584, 3.94], [4.354, 9.19, 5.23], [6.124, 4.709, 8.276], [5.992, 9.074, 10.736], [2.086, 3.744, 8.468], [4.062, 4.655, 4.658], [6.953, 7.065, 8.355], [10.815, 4.934, 8.523], [8.063, 10.246, 8.855], [10.404, 9.809, 0.169], [3.98, 10.644, 7.709], [2.404, 1.089, 9.103], [2.041, 7.583, 1.264], [1.675, 5.405, 3.2], [8.25, 0.968, 5.942], [7.79, 2.385, 8.54], [2.176, 2.686, 3.634], [0.586, 4.119, 0.863], [10.426, 10.395, 2.844], [8.841, 7.868, 10.099], [8.829, 4.043, 1.547], [10.295, 2.064, 1.883], [2.598, 10.627, 4.104], [7.616, 1.467, 3.025], [6.554, 7.598, 3.701], [9.857, 2.725, 10.251], [10.562, 2.839, 7.341], [2.403, 1.551, 6.483], [2.826, 7.167, 4.581], [1.996, 8.792, 7.002], [9.033, 3.423, 4.669], [10.223, 10.245, 6.717], [8.258, 0.857, 0.543], [3.611, 3.866, 1.848], [4.712, 8.21, 7.949], [6.038, 3.619, 0.898], [6.813, 4.77, 3.541], [4.155, 4.356, 10.118], [8.919, 9.113, 4.565], [3.87, 2.03, 0.171], [6.088, 6.031, 5.859], [4.518, 9.159, 2.323], [3.602, 5.678, 7.759], [8.553, 5.233, 9.457], [0.022, 1.181, 4.842], [0.128, 7.197, 10.489], [5.771, 0.371, 1.373], [3.704, 10.481, 10.767], [5.881, 0.586, 9.731]], "Si": [[0.803, 4.055, 7.517], [3.325, 1.251, 7.759], [3.065, 4.916, 9.072], [2.798, 0.903, 10.673], [5.312, 10.575, 10.906], [4.491, 3.479, 0.488], [7.337, 0.358, 1.78], [10.152, 3.304, 0.754], [7.516, 5.538, 8.238], [1.787, 7.338, 10.666], [9.981, 8.272, 0.247]]}}, "run_times": ["melt and quench on the learned potential PET-MAD-S 1.6 (with VASP's single points, to correct its pressure), 6 runs (98 to 103 atoms): 2,166 to 5,388 s each on 16 vCPUs (AMD EPYC).", "r²SCAN+rVV10 relaxation in VASP, 6 runs (98 to 103 atoms): 622 to 2,976 s each on 16 vCPUs (AMD EPYC, Intel Xeon).", "r²SCAN response to a field in VASP, 4 runs (98 to 103 atoms): 1,852 to 2,724 s each on 16 vCPUs (AMD EPYC, Intel Xeon).", "r²SCAN+rVV10 force constants in VASP, 4 runs (98 to 103 atoms): 1,328 to 1,475 s each on 16 vCPUs (AMD EPYC).", "r²SCAN+rVV10 elastic constants in VASP, 6 runs (98 to 103 atoms): 2,137 to 3,042 s each on 16 vCPUs (AMD EPYC, Intel Xeon).", "HSE06 levels in VASP, 4 runs (98 to 103 atoms): 205 to 368 s each on 16 vCPUs (AMD EPYC).", "r²SCAN optical spectrum in VASP, 4 runs (98 to 103 atoms): 997 to 1,907 s each on 16 vCPUs (AMD EPYC, Intel Xeon)."]}